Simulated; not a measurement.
{"formula": "NaAgInF6", "space_group": "P4_2nm", "property": "orbital make-up of the electronic states", "method": {"name": "r²SCAN, with Löwdin's projections of the states", "program": "our DFT code", "known_error": "In our tests on 61 crystals, our DFT code and VASP agreed within 0.05 eV on a centre and 1 point on a share nine times in ten, but another choice of orbitals often changes a share by 10 to 60% of itself, and typically moves a centre by 0.1 eV, or by 0.3 for an early metal's d and 0.7 for a metal's p."}, "notes": ["Our DFT code projects the states on free atoms' orbitals, made orthogonal by Löwdin's method, and our own script averages over energy, so counts and shares are approximate.", "A shell's centre is the mean energy of the middle 80% of its filled states, over all its element's atoms, and its marks are the means around their 10% and 90% points. Its count includes its share of the bonds, so a formally empty shell has one too.", "What a shell has below the lowest energy that is counted, as in the 2s bands of N, O and F, is left out, so its count can be short.", "Energies are from the valence-band top, and states are counted down to −12 eV, or −17 for In 5s. A shell may have gaps between its marks, so its centre is a mean and needn't be a level. Weight in a distant band can pull a mark far out, and the centre too.", "The shares of the highest filled and the lowest empty state are means over any states that are degenerate with them. Those within 0.3 eV can differ, since a flatter band nearby can outweigh that state.", "The rest of the states lies in shells that aren't named, such as most elements' outer s, or in no orbital, as between the atoms. Most metals' empty p shells aren't projected on, so their neighbours' counts and shares take in part of that weight.", "These states are calculated without spin–orbit coupling, which would split In 5p.", "The remaining notes are on the crystal's structure and ground state.", "r²SCAN can choose the wrong magnetic order, or give one to a crystal that really has none."], "caution": "The crystal's structure or ground state is in some doubt; see the notes after the results.", "values": {"filled_shells": {"Ag 4d": {"electrons_per_atom": 9.3, "centre_eV": -2.37, "lower_mark_eV": -4.5, "upper_mark_eV": -0.5}, "In 5s": {"electrons_per_atom": 0.4, "centre_eV": -5.5, "lower_mark_eV": -6.1, "upper_mark_eV": -3.9}, "In 5p": {"electrons_per_atom": 0.5, "centre_eV": -3.82, "lower_mark_eV": -4.8, "upper_mark_eV": -2.1}, "F 2p": {"electrons_per_atom": 5.6, "centre_eV": -2.9, "lower_mark_eV": -4.6, "upper_mark_eV": -1.6}}, "shares_within_0.3_eV_of_the_valence_band_top_percent": {"Ag 4d": 56, "F 2p": 41, "In 5p": 1, "the rest": 2}, "shares_within_0.3_eV_of_the_conduction_band_bottom_percent": {"Ag 4d": 62, "F 2p": 34, "In 5s": 1, "In 5p": 1, "the rest": 3}, "shares_of_the_highest_filled_state_percent": {"Ag 4d": 56, "F 2p": 42, "In 5p": 1, "the rest": 2}, "shares_of_the_lowest_empty_state_percent": {"Ag 4d": 63, "F 2p": 32, "In 5s": 2, "the rest": 3}}, "structure": {"cell": {"a": 4.95, "c": 10.475}, "sites": [["Na", "2a", 0, 0, 0], ["Ag", "2a", 0, 0, 0.3318], ["In", "2a", 0, 0, 0.6641], ["F", "4c", 0.19, 0.19, 0.5124], ["F", "4c", 0.1997, 0.1997, 0.8202], ["F", "4c", 0.2077, 0.2077, 0.1668]], "relaxed_in": "r²SCAN", "starting_structure": "a calculated one from the Alexandria database"}, "ground_state": {"method": "r²SCAN", "program": "our DFT code", "energy_above_hull_meV_per_atom": 36, "magnetic_order": "antiferromagnetic"}, "notes_on_the_results": {"notes": ["The remaining notes are on the crystal's structure and ground state.", "Without a U, the gap in r²SCAN of a compound with moments on an open d shell can be several times too narrow."]}, "run_times": {"this_property": ["Our DFT code, r²SCAN single point with density of states (36 atoms, 54 k-points, 396-point k-mesh for the density of states, spin-polarised): 9.4 min on 16 vCPUs (Intel Xeon)."]}}